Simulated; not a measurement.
{"formula": "Mn2Sn3O8", "space_group": "C2/m", "property": "orbital make-up of the electronic states", "method": {"name": "r²SCAN+U (U = 1.7 eV on Mn), with Löwdin's projections of the states", "program": "our DFT code", "known_error": "In our tests on eleven compounds of Cr to Ni, VASP's U, which acts on other orbitals than our DFT code's, gave the d states 1 to 9 points more of the valence edge, in one made the lowest empty state another band's, and moved the d states' centre up by up to 0.4 eV and the anion's p down by up to 0.6 in the five where those were compared, while another choice of orbitals often changes a share by 10 to 60% of itself."}, "notes": ["Our DFT code projects the states on free atoms' orbitals, made orthogonal by Löwdin's method, and our own script averages over energy, so counts and shares are approximate.", "A shell's centre is the mean energy of the middle 80% of its filled states, over all its element's atoms, and its marks are the means around their 10% and 90% points. Its count includes its share of the bonds, so a formally empty shell has one too.", "What a shell has below the lowest energy that is counted, as in the 2s bands of N, O and F, is left out, so its count can be short.", "Energies are from the valence-band top, and states are counted down to −12 eV, or −17 for Sn 5s. A shell may have gaps between its marks, so its centre is a mean and needn't be a level. Weight in a distant band can pull a mark far out, and the centre too.", "The U lowers the filled states of the shell that it acts on and raises the empty ones, so these figures depend on its size.", "The shares of the highest filled and the lowest empty state are means over any states that are degenerate with them. Those within 0.3 eV can differ, since a flatter band nearby can outweigh that state.", "These states are calculated without spin–orbit coupling, which would split Sn 5p.", "The remaining notes are on the crystal's structure and ground state.", "In our tests on oxides of divalent Mn or Ni, the gap in r²SCAN with a U was mostly too narrow, by up to 1.8 eV.", "r²SCAN+U can choose the wrong magnetic order, or give one to a crystal that really has none."], "caution": "Some of these results are doubtful; see the notes after them.", "structure": {"cell": {"a": 10.344, "b": 6.214, "c": 5.384, "beta": 102.25}, "sites": [["Mn", "4i", 0.2951, 0, 0.9089], ["Sn", "2a", 0, 0, 0], ["Sn", "4h", 0, 0.257, 0.5], ["O", "4i", 0.1016, 0, 0.3716], ["O", "4i", 0.3953, 0, 0.6162], ["O", "8j", 0.1187, 0.2252, 0.8676]], "relaxed_in": "r²SCAN+U (U = 1.7 eV on Mn)", "starting_structure": "a calculated one from the Alexandria database"}, "values": {"filled_shells": {"Mn 3d": {"electrons_per_atom": 5.2, "centre_eV": -2.52, "lower_mark_eV": -4.7, "upper_mark_eV": -0.9}, "Sn 5s": {"electrons_per_atom": 0.6, "centre_eV": -7.58, "lower_mark_eV": -8.1, "upper_mark_eV": -6.0}, "Sn 5p": {"electrons_per_atom": 0.9, "centre_eV": -5.05, "lower_mark_eV": -6.1, "upper_mark_eV": -3.3}, "O 2p": {"electrons_per_atom": 5.1, "centre_eV": -3.69, "lower_mark_eV": -6.5, "upper_mark_eV": -1.7}}, "shares_within_0.3_eV_of_the_valence_band_top_percent": {"O 2p": 53, "Mn 3d": 44, "Sn 5p": 1, "the rest": 1}, "shares_within_0.3_eV_of_the_conduction_band_bottom_percent": {"Sn 5s": 32, "O 2p": 14, "Sn 5p": 1, "Mn 3d": 1, "the rest": 52}, "shares_of_the_highest_filled_state_percent": {"O 2p": 56, "Mn 3d": 43, "the rest": 1}, "shares_of_the_lowest_empty_state_percent": {"Sn 5s": 33, "O 2p": 10, "Mn 3d": 1, "the rest": 56}}, "ground_state": {"method": "r²SCAN+U", "program": "our DFT code", "energy_above_hull_meV_per_atom": 57, "magnetic_order": "antiferromagnetic"}, "notes_on_the_results": {"notes": ["The rest of the states lies in shells that aren't named, such as most elements' outer s, or in no orbital, as between the atoms. At the conduction-band bottom it is so large that the named shells are a poor description. Most metals' empty p shells aren't projected on, so their neighbours' counts and shares take in part of that weight."]}, "run_times": {"this_property": ["Our DFT code, r²SCAN+U single point with density of states (26 atoms, 75 k-points, 726-point k-mesh for the density of states, spin-polarised): 78 s on 16 vCPUs (AMD EPYC)."]}}